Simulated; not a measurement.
{"formula": "Zr6MnGa2", "space_group": "P-62m", "property": "relaxed structure and formation energy", "method": {"name": "r²SCAN", "program": "dft", "known_error": "On magnetic metals in our tests, it missed measured formation enthalpies by 0.08 eV per atom and volumes by 2% on average. Its competing phases and elements may have used any of our builds. Put on one zero, their energies agreed within 0.13 meV per atom in nine of ten, but about one magnetic run in fifty ended in another state."}, "notes": ["A learned potential took the relaxation's first steps, and DFT finished it. No distortion of lower symmetry was looked for, except any that an order of spins or orbitals brings, so the crystal may be unstable against one.", "The hull is built from a list of measured and predicted phases of these elements, in the same method. Most of those were relaxed by a learned potential and then loosely by DFT, which in a few left the potential's cell as it was.", "In our tests the cohesive energies of 22 transition metals missed by 0.4 eV per atom on average, and a compound carries its elements' errors in proportion.", "The states at the Fermi level are averaged over about 0.1 eV.", "A label such as Zr1 counts that element's sites, in the structure's order.", "The formation energy is relative to ω-Zr (lower in r²SCAN than its usual form), antiferromagnetic δ-Mn (lower in r²SCAN than its usual form) and α-Ga.", "Our list of phases has no other structure of this formula, so none was compared.", "r²SCAN can give a metal moments that are too large, or that the real one lacks, and can choose the wrong order."], "values": {"formation_energy_eV_per_atom": -0.325, "energy_above_hull_meV_per_atom": 57, "cohesive_energy_eV_per_atom": 5.11, "band_gap_eV": 0.0, "states_at_fermi_level_per_eV_per_atom": 1.04, "unenhanced_sommerfeld_coefficient_mJ_per_K2_per_mol_of_atoms": 2.45, "density_g_per_cm3": 6.76, "volume_Å3_per_atom": 20.24, "magnetic_order": "antiferromagnetic", "kind_of_order_is_decided_in_this_method": true, "net_moment_μB_per_formula_unit": 0.0, "dimensions_of_bonding": 3, "is_polar": false, "nearest_neighbours_Å": {"Zr–Mn": 2.63, "Zr–Ga": 2.94}, "neighbours": {"Zr1": "4 Ga at 2.94 Å, 1 Mn at 3.11 Å and 8 Zr (2 at 3.20, 4 at 3.24 and 2 at 3.49 Å)", "Zr2": "2 Mn at 2.63 Å (83° apart), 2 Ga at 2.95 Å and 10 Zr at 3.20 to 3.49 Å", "Mn": "9 Zr (6 at 2.63 and 3 at 3.11 Å)", "Ga": "9 Zr (6 at 2.94 and 3 at 2.95 Å)"}, "shortest_distances_of_other_pairs_Å": {"Mn–Mn": 3.49, "Ga–Ga": 3.49}, "lowest_mixture_of_other_formulas": [{"formula": "Zr2Ga", "space_group": "I4/mcm", "share_of_atoms": 0.667, "formation_energy_eV_per_atom": -0.53, "structure_is_from": "the Materials Project"}, {"formula": "ZrMn2", "space_group": "P6_3/mmc", "share_of_atoms": 0.167, "formation_energy_eV_per_atom": -0.171, "structure_is_from": "the Materials Project"}, {"formula": "Zr", "share_of_atoms": 0.167}], "energy_above_that_mixture_meV_per_atom": 57}, "structure": {"cell": {"a": 7.762, "c": 3.492}, "sites": [["Zr", "3f", 0.4011, 0, 0], ["Zr", "3g", 0.7473, 0, 0.5], ["Mn", "1a", 0, 0, 0], ["Ga", "2d", "1/3", "2/3", 0.5]], "relaxed_in": "r²SCAN", "before_relaxation": {"source": "a calculated one from the Alexandria database", "space_group": "P-62m", "cell": {"a": 7.879, "c": 3.349}, "sites": [["Zr", "3f", 0.3983, 0, 0], ["Zr", "3g", 0.7489, 0, 0.5], ["Mn", "1a", 0, 0, 0], ["Ga", "2d", "1/3", "2/3", 0.5]]}}, "notes_on_the_results": {"notes": ["The relaxed crystal is itself among the listed phases, one built by analogy with a form of Zr₆FeGa₂."]}, "run_times": {"relaxation_and_ground_state": ["The learned potential PET-OMat, first guess at the structure, which DFT may not use (9 atoms): 12 s on 4 vCPUs (AMD EPYC).", "r²SCAN single point, 14 runs (9 atoms): from 11 s (63 k-points, spin-polarised) to 61 s (686 k-points, spin-polarised) on 4 vCPUs (AMD EPYC), summing to 7.8 min.", "r²SCAN single point, 11 runs (spin-polarised): from 17 s (18 atoms, 150 k-points, light settings) to 2.5 min (36 atoms, 144 k-points, light settings) on 16 vCPUs (AMD EPYC), summing to 9.7 min.", "r²SCAN relaxation, 3 runs (spin-polarised): from 17 s (9 atoms, 275 k-points, 5 steps) to 83 s (18 atoms, 135 k-points, 7 steps) on 16 vCPUs (AMD EPYC), summing to 2.2 min.", "r²SCAN single point with band energies (18 atoms, 336 k-points, bands at 128 k-points, spin-polarised): 1.8 min on 16 vCPUs (AMD EPYC).", "Together these used 4.2 vCPU-hours."]}}